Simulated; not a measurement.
{"formula": "Cu2BeSiSe4", "space_group": "I-42m", "property": "point defect", "of": {"defect": "Al on Be's site"}, "method": {"name": "HSE06 supercell at one k-point, with the atoms held where r²SCAN left them after a search in PBEsol, and corrected for its size", "program": "VASP 6.6.1, with our DFT code for the band gap and the permittivities, and pydefect 0.10.1 for the correction"}, "notes": ["Charges from +1 to −1 were calculated, in a supercell of 48 atoms whose images lie 10.1 Å apart. There, at one mean-value k-point, away from Γ, VASP relaxed ten defect structures with PBEsol, and then, with r²SCAN, the best at each charge that the defect held. A relaxation stops, often at its first step in the second functional, once it is predicted to gain under 4 meV more in the first or 8 meV in the second, and that gain is counted. One that runs out of steps may have up to 50 meV left. The size correction (after Kumagai and Oba) uses a static permittivity of 9.5 to 10.0 by axis.", "Only the nearest neighbours are listed, so longer bonds may be left out.", "A shallow level's depth isn't the hybrid's own, since the model takes its mass and permittivity from the study in r²SCAN.", "The remaining notes are on the crystal's structure and ground state.", "Another structure of this formula, one from our own calculations in space group I-4, lies 34 meV per atom below the crystal.", "r²SCAN puts Cu's and Ag's filled d levels too high, so such a compound's gap is typically 0.6 to 1.1 eV too narrow, and can close."], "caution": "Some of these results are doubtful; see the notes after them.", "values": {"host_band_gap_eV": 1.7, "stable_charges": [1, 0], "transition_levels": [{"charges": "+1/0", "above_valence_band_eV": 1.65, "below_conduction_band_eV": 0.05, "kind": "shallow donor"}]}, "structure": {"cell": {"a": 5.312, "c": 11.176}, "sites": [["Cu", "4d", 0, 0.5, 0.25], ["Be", "2a", 0, 0, 0], ["Si", "2b", 0, 0, 0.5], ["Se", "8i", 0.247, 0.247, 0.1187]], "relaxed_in": "r²SCAN", "starting_structure": "a calculated one, made by putting other elements into a structure from the Materials Project or the Crystallography Open Database and relaxing it with the learned potential PET-OMat"}, "ground_state": {"method": "r²SCAN", "program": "our DFT code", "energy_above_hull_meV_per_atom": 37, "magnetic_order": "none"}, "notes_on_the_results": {"notes": ["VASP then ran HSE06 on three of the defect's structures and on the perfect cell, with the atoms held. Those are the states that were stable in r²SCAN or might become so, and the hybrid hasn't tested any other charge. The valence-band top is the perfect cell's highest level, moved by r²SCAN's step from its k-point to the true top, and the gap of 1.7 eV is HSE06's by our DFT code.", "As the Fermi level rises through the gap, the defect's charge goes from +1 to 0. (+1/0) is shallow: no deeper state of its electron was found, and a hydrogen-like model with a calculated band mass of 0.37 free-electron masses binds it by roughly 0.053 eV. No negative state was found to be stable in the gap (though the crossing (+1/−1) lies only 0.01 eV inside the conduction band).", "Counting from the valence-band top, the study from r²SCAN's energies, in the same gap, has (+1/0) shallow, about 0.053 eV from the conduction-band bottom by a hydrogen-like model.", "At a charge of +1, it has 4 Se at 2.40 Å, where Be had 4 Se at 2.28 Å.", "In HSE06 some of the charge is in a band at a charge of 0, so that state is left out.", "At a charge of −1 the extra electrons spread widely from each of the search's usual starting structures that settled in PBEsol, whose conduction band lies too low. So three distorted starting structures were relaxed again at a k-point where that band lies 0.32 eV higher. The lowest structure that kept those electrons localised was relaxed in r²SCAN at the usual k-point, and kept them there too.", "These further numbers aren't settled. A state at a charge of 0 isn't counted, since some of the charge is in a band. If it is counted, then by HSE06's own states, at +1, 0 and −1, (+1/0) lies 0.05 eV inside the conduction band. The energy of so spread an electron depends on the cell. At its one k-point, the perfect crystal's lowest empty level lies 0.46 eV above the conduction-band bottom, and the electron gains up to 0.14 eV by exchange with itself."], "on_the_method": {"known_error": "Twenty donors' levels were 0.13 eV from measured ones on average, but the eight deeper than 0.1 eV were 0.3 off and the worst 1.2."}}, "run_times": {"this_property": ["Our DFT code, r²SCAN single point (8 atoms, 75 k-points): 9 s on 4 vCPUs (AMD EPYC).", "Our DFT code, HSE06 single point with band energies (8 atoms, 5×5×5 k-mesh, bands at 5 k-points): 1.8 min on 16 vCPUs (AMD EPYC).", "Our DFT code, r²SCAN single point with band energies (8 atoms, 147 k-points, bands at 4 k-points): 9 s on 4 vCPUs (AMD EPYC).", "Our DFT code, r²SCAN DFPT Γ-point phonons, permittivity and Born charges with their ground state (8 atoms, 147 k-points, 9×9×9 k-mesh for the density and further k-points of its own for the field's response): 55 s on 16 vCPUs (AMD EPYC).", "pydefect, finite-size charge corrections, 12 runs: 2 to 3 s each on 4 vCPUs, summing to 25 s.", "Its runs, timed or not, include those on the perfect crystal, and the semilocal search for the defect's structures."]}}